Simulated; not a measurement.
{"property": "adsorption energy", "adsorbate": "H2O", "adsorbate_name": "water", "adsorbate_formula": "H2O", "surface": "bare monoclinic HfO₂(001)", "series": ["Adsorption of the hydrides of C, N, O and F on bare monoclinic HfO₂(001), changing the element", "Adsorption of water and the alcohols, ROH, on bare monoclinic HfO₂(001), changing the group R", "Adsorption of OHx on bare monoclinic HfO₂(001), changing the number of H", "Adsorption of oxidants on bare monoclinic HfO₂(001), changing the oxidant", "Adsorption of H2O on bare HfO₂, changing its form and face", "Adsorption of H2O on monoclinic HfO₂(001), changing how the surface is ended"], "definition": "The energy of the slab with one adsorbate, less those of the relaxed clean slab and the free adsorbate, so that a negative one means binding. It has no zero-point, thermal or spin–orbit term.", "method": "Plane-wave PAW DFT, with a dipole correction and Gaussian smearing of 0.01 eV, extrapolated to none. r²SCAN+rVV10 relaxed the slabs at a cutoff of 570 eV with the Γ point. rev-vdW-DF2, RPBE-D3, HSE06-D3 and ωB97M-V are self-consistent single points on those structures, at 510 eV (570 for ωB97M-V). D3 is the dftd3 library's, with zero damping for RPBE and Becke–Johnson damping for HSE06. The free adsorbate is in a box, at Γ. The DFT code's cutoffs are the middle of a smooth edge, and its single points have its search for lower electronic states. The slab's runs have no spin, and that with the adsorbate was tested for a magnetic state.", "slab": "The slab was cut from the bulk crystal, with 4 trilayers, of which the lowest is held. Its back is bare and relaxed. Its cell has 64 O and 32 Hf, and one adsorbate on one side, which is 0.95 per nm².", "search": "The learned potential PET-MAD with D3 proposed poses from 80 starts and 24 further moves, and a second search proposed other sites for a product. DFT took a few steps in 13 trials, and went on to relax 4. The search was for the whole molecule, and didn't look for its reactions, whose products may lie much lower. Starts were put in contact, so a barrier may lie between the gas and a structure here.", "known_errors": "Against 25 measured energies of small molecules on bare MgO, TiO₂ and ZnO, r²SCAN+rVV10 passed our check. It missed them by 0.12 eV on average (20% of their mean), always binding too strongly, and changes between like cases by 0.08 eV (23%). The other methods' errors in the energies were 9% in rev-vdW-DF2, 17% in RPBE-D3, 24% in HSE06-D3 and 19% in ωB97M-V. In 76 adsorptions of molecules on silicon and, less often, its oxide and nitride, mostly weak ones, the mean differences from our values corrected to CCSD(T) were 8% (0.05 eV) for r²SCAN+rVV10, 10% for rev-vdW-DF2, 12% for ωB97M-V, 15% for RPBE-D3 and 17% for HSE06-D3. In 70 random cases, two searches that were at least as thorough as this one differed by over 0.05 eV in five (by up to 1.2 eV, or about 50%), and in a sixth only one of them found a minimum with the molecule whole. So a lower structure is missed in a few per cent or more. In 25 cases, 1.3 to 2 times the area moved the energy by 0.02 eV on average (1%), and 0.19 at most. In 27 cases on nine crystalline faces, a slab half as thick again moved it by 0.01 eV on average (1%) and 0.08 at most, but on rutile TiO₂(110) the thickness moved it by up to 0.3 eV (12%).", "notes": ["The energies here count from a higher, metastable form."], "adsorption_energy_eV": {"r²SCAN+rVV10": -1.64, "rev-vdW-DF2": -1.41, "RPBE-D3": -1.13, "HSE06-D3": -1.51, "ωB97M-V": -1.61}, "agreement": "The 5 functionals agree on the sign. They span 0.51 eV, or 31% of r²SCAN+rVV10's value.", "lower_product_from_another_start": {"about": "So in r²SCAN+rVV10 the whole adsorbate is at best metastable. The barrier to this wasn't calculated and may be high, and other products may lie lower.", "binding": "It is split into OH (bonded to the surface's Hf) and H (bonded to the surface's O). Within the adsorbate 1 O–H bond opened. Within the slab 2 Hf–O bonds opened and 2 Hf–O bonds formed.", "energy_from_the_same_zero_eV": {"r²SCAN+rVV10": -2.58, "rev-vdW-DF2": -2.19, "RPBE-D3": -1.8, "HSE06-D3": -2.52, "ωB97M-V": -2.63}}, "log10_of_the_desorption_rate_per_s": {"about": "Only an estimate, which takes the binding energy for the barrier. Its prefactor of 1e15 per second is assumed, and could be off by two or three powers of ten. Each 0.1 eV of error in the energy is about another, and r²SCAN+rVV10 mostly binds too strongly, so the true rate is probably higher, and may lie outside the range. A reaction may come first.", "150 °C": {"r²SCAN+rVV10": -5, "range_over_the_functionals": [-5, 2]}, "300 °C": {"r²SCAN+rVV10": 1, "range_over_the_functionals": [1, 5]}}, "in_r²SCAN+rVV10": {"geometry": {"about": "A bond here is a distance within 0.4 Å of the sum of two covalent radii, or 0.3 Å with H.", "binding": "Its O is bonded to 2 Hf of the surface. It donates 1 hydrogen bond.", "bonds_to_the_surface": {"adsorbate O (which had bonds to 2 H) to surface Hf (which had bonds to 5 O)": {"ang": [2.3], "bond_index_ICOBI": [0.3]}, "adsorbate O (which had bonds to 2 H) to surface Hf (which had bonds to 6 O)": {"ang": [2.5], "bond_index_ICOBI": [0.19]}}, "hydrogen_bonds_ang": [{"adsorbate O–H···O": 1.68}], "height_of_its_lowest_O_over_the_outermost_O_ang": 0.81, "its_most_changed_bonds_free_and_adsorbed_ang": {"O–H": [[0.96, 1.011], [0.96, 0.968]]}, "angles_free_and_adsorbed_deg": {"at its bonded O": [[104.4], [112.9]]}, "largest_move_in_the_slab_but_for_H_ang": {"O": 0.11}, "shortest_distance_to_its_periodic_images_ang": 9.1}, "parts_of_the_energy_eV": {"straining_the_slab": 0.24, "straining_the_adsorbate": 0.12, "joining_the_two_in_those_shapes": -2.0}, "rVV10's_term_within_the_whole_eV": -0.17, "bader_charges_e": {"net_on_the_adsorbate's_atoms": 0.02, "at_its_closest_bonds_before_and_after": {"surface Hf (which had bonds to 5 O)": [2.65, 2.7], "adsorbate O (which had bonds to 2 H)": [-1.14, -1.29], "surface Hf (which had bonds to 6 O)": [2.67, 2.68]}}, "dipole_of_the_free_adsorbate_debye": 1.84, "shift_of_the_vacuum_level_on_adsorption_eV": -0.51, "vibrations": {"about": "Harmonic and unscaled. The slab is fixed. Modes against the surface are rough, and those under 100 cm⁻¹ aren't listed.", "free_per_cm": [3914, 3808, 1639], "adsorbed_per_cm": [3739, 2911, 1554, 817, 691, 480, 325, 199, 188], "change_of_zero_point_energy_on_adsorption_eV": 0.1}, "structure": {"about": "In Å, from the slab's nearest atom, with z along the outward normal.", "cell_ang": [[10.179, 0.0, 0.0], [0.0, 10.368, 0.0], [0.0, 0.0, 27.0]], "adsorbate": ["O 0.14 2.44 0.64", "H 0.31 1.45 0.78", "H -0.59 2.78 1.18"], "nearest_atoms_of_the_slab": ["O 0.00 0.00 0.00", "Hf 1.17 3.81 -0.89", "O -2.47 2.62 -0.30", "Hf -1.21 1.33 -1.15", "O -0.06 5.15 -0.04", "O 0.40 2.34 -2.12", "O 2.80 2.59 -0.37", "Hf 1.18 -1.31 -0.94", "O 2.45 -0.05 -1.72", "O 0.07 -0.33 -2.62"]}}, "orbital_levels_from_the_vacuum_eV": {"about": "A thin slab's edges differ from a thick crystal's, and may be those of either face. An empty level within 1.2 eV of the vacuum is left out.", "r²SCAN+rVV10": {"clean_slab_over_the_whole_zone": {"highest_filled": -7.39, "lowest_empty": -3.16}, "free_adsorbate": {"highest_filled": -7.59}, "with_the_adsorbate_on_the_mesh": {"highest_filled": -6.89, "lowest_empty": -2.63, "shares_of_those_on_the_adsorbate": [0.0, 0.0]}}, "HSE06": {"clean_slab_over_the_whole_zone": {"highest_filled": -8.09, "lowest_empty": -2.76}, "free_adsorbate": {"highest_filled": -8.68}, "with_the_adsorbate_on_the_mesh": {"highest_filled": -7.59, "lowest_empty": -2.23, "shares_of_those_on_the_adsorbate": [0.0, 0.0]}}}, "runs_below": "They are those on the slab with its adsorbate, and any that ran out of memory. The references' had like inputs, and are left out with their warnings. The first steps were stopped after six on purpose, which the DFT code can call a failure.", "run_times": ["search for poses with the learned potential PET-MAD-S 1.6.0 and D3 (99 atoms): 640 s on 16 vCPUs (Intel Xeon).", "r²SCAN+rVV10 first steps from several poses in the DFT code, 4 runs (99 atoms): 119 to 465 s each on 8 vCPUs (AMD EPYC, Intel Xeon).", "r²SCAN+rVV10 relaxation, 2 runs (99 atoms): 81 to 140 s each on 8 vCPUs (AMD EPYC).", "relaxations with a learned potential, and not DFT (99 atoms): 33 s on one shared H100.", "r²SCAN+rVV10 forces at displaced structures, for vibrations, in the DFT code (99 atoms): 411 s on 8 vCPUs (AMD EPYC).", "r²SCAN+rVV10 single point, 2 runs (99 atoms): 180 to 260 s each on 8 vCPUs (AMD EPYC).", "rev-vdW-DF2 and RPBE single points, 2 runs (99 atoms): 33 to 37 s each on 8 vCPUs (AMD EPYC).", "HSE06 single point, 2 runs (99 atoms): 14 to 20 s each on one H200.", "ωB97M-V single point, 2 runs (99 atoms): 25 to 27 s each on one H200."]}